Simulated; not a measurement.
{"formula": "Ca5Y3Mn3Ti5O24", "space_group": "P1", "property": "magnetic ground state among collinear orders", "method": {"name": "r²SCAN+U (U = 1.7 eV on Mn and 1.4 eV on Ti)", "program": "dft", "known_error": "On oxides and halides with a U in our tests, it told rightly whether a magnet has a net moment or is an antiferromagnet in 158 of 184, missed measured ordered moments by 0.3 μB on average, and gave an order to 10 of 11 that really have none. Its competing phases and elements may have used any of our builds. Put on one zero, their energies agreed within 0.13 meV per atom in nine of ten, but about one magnetic run in fifty ended in another state."}, "notes": ["The moments are spins alone, and a site's is that within a sphere whose radius is about 0.4 of its atom's shortest bond.", "A label such as Mn1 counts that element's sites, in the structure's order.", "In our tests on oxides, the gap in r²SCAN with a U missed measured ones by 0.5 eV on average, and was about as often too wide as too narrow."], "caution": "Some of these results are doubtful; see the notes after them.", "structure": {"cell": {"a": 5.338, "b": 5.558, "c": 15.143, "alpha": 90.11, "beta": 90.16, "gamma": 90.49}, "sites": [["Ca", "1a", 0, 0, 0], ["Ca", "1a", -0.008, 0.9932, 0.4957], ["Ca", "1a", 0.472, 0.4981, 0.4964], ["Ca", "1a", 0.4905, 0.3997, 0.7446], ["Ca", "1a", 0.9737, 0.8977, 0.7438], ["Y", "1a", 0.471, 0.5107, 0.0009], ["Y", "1a", 0.5006, 0.3722, 0.2461], ["Y", "1a", 0.9655, 0.8727, 0.2466], ["Mn", "1a", 0.4761, 0.938, 0.372], ["Mn", "1a", 0.4827, 0.9428, 0.1223], ["Mn", "1a", 0.9875, 0.4383, 0.1215], ["Ti", "1a", 0.4898, 0.9593, 0.8725], ["Ti", "1a", 0.4823, 0.9516, 0.6191], ["Ti", "1a", 0.9772, 0.4537, 0.8719], ["Ti", "1a", 0.9912, 0.4386, 0.3724], ["Ti", "1a", 0.9786, 0.4494, 0.6207], ["O", "1a", 0.063, 0.4648, 0.7474], ["O", "1a", 0.0914, 0.473, 0.2461], ["O", "1a", 0.1711, 0.7448, 0.3921], ["O", "1a", 0.1897, 0.7325, 0.601], ["O", "1a", 0.1969, 0.7276, 0.8971], ["O", "1a", 0.1999, 0.7492, 0.0975], ["O", "1a", 0.275, 0.2327, 0.6009], ["O", "1a", 0.2815, 0.2615, 0.3918], ["O", "1a", 0.2855, 0.2596, 0.0987], ["O", "1a", 0.29, 0.2404, 0.8976], ["O", "1a", 0.3787, 0.971, 0.2501], ["O", "1a", 0.4033, 0.9647, 0.7476], ["O", "1a", 0.5626, 0.9176, 0.4958], ["O", "1a", 0.5778, 0.9112, 0.9943], ["O", "1a", 0.6931, 0.6528, 0.6422], ["O", "1a", 0.6917, 0.6459, 0.8513], ["O", "1a", 0.695, 0.6258, 0.1464], ["O", "1a", 0.6966, 0.6308, 0.3395], ["O", "1a", 0.7731, 0.1528, 0.6424], ["O", "1a", 0.7744, 0.1283, 0.1514], ["O", "1a", 0.7834, 0.1473, 0.8491], ["O", "1a", 0.7853, 0.1434, 0.3438], ["O", "1a", 0.8843, 0.4148, 0.9953], ["O", "1a", 0.8982, 0.4177, 0.4968]], "relaxed_in": "r²SCAN+U (U = 1.7 eV on Mn and 1.4 eV on Ti)", "starting_structure": "a calculated one from the Materials Project"}, "values": {"magnetic_order": "ferromagnetic", "kind_of_order_is_decided_in_this_method": false, "net_moment_μB_per_formula_unit": 12.0, "magnetisation_T": 0.31, "site_moments_μB": {"Mn1": 3.36, "Mn2": 3.33, "Mn3": 3.33, "Ti4": 0.05, "O8": 0.04, "O18": 0.05, "O20": 0.04}, "list_of_orders": [{"order": "parallel spins", "energy_meV_per_magnetic_atom": 0}, {"order": "spins opposed in none of the Mn1–Mn2 pairs at 3.78 Å, none of the Mn2–Mn3 pairs at 3.84 Å, none at 3.91 Å and all of the Mn1–Mn2 pairs at 11.36 Å", "energy_meV_per_magnetic_atom": 0.1}, {"order": "spins opposed in none of the Mn1–Mn2 pairs at 3.78 Å, 1/6 of the Mn2–Mn3 pairs at 3.84 Å, half at 3.91 Å and none of the Mn1–Mn2 pairs at 11.36 Å", "energy_meV_per_magnetic_atom": 11.0}, {"order": "spins opposed in all of the Mn1–Mn2 pairs at 3.78 Å, all of the Mn2–Mn3 pairs at 3.84 Å, all at 3.91 Å and none of the Mn1–Mn2 pairs at 11.36 Å", "energy_meV_per_magnetic_atom": 76}]}, "ground_state": {"method": "r²SCAN+U", "program": "dft", "energy_above_hull_meV_per_atom": 15}, "notes_on_the_results": {"notes": ["By their coarse meshes of k-points, the list's energies can be several meV off.", "The magnetic order is undecided, since the lowest states are too close to rank with confidence. One of them has opposed spins and no net moment, and the values are for another. The pairs that O bridges at over 140° are Mn–O–Mn at 3.78 to 3.91 Å (145 to 150°).", "This is the lowest state found from 33 collinear starts. The list's distances and energies, per Mn, are from rougher runs with fewer k-points, on the structure relaxed from parallel spins. With the full k-points, and relaxed only where that promised a gain, the best other state lies 0.1 meV per Mn higher. The list leaves out further states, from +17.4 up.", "The electrons with a U may settle in several states, and this is the lowest that a search found in this cell."]}}